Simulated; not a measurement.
{"material": "ZnO/Cd₀.₂₅Zn₀.₇₅O on In₀.₃₁₂₅Ga₀.₆₈₇₅N(0001)", "family": "junctions of wurtzite nitrides and oxides", "design": {"substrate": "In0.3125Ga0.6875N", "face": "0001", "first": "ZnO", "second": "Cd0.25Zn0.75O"}, "junction": "ZnO/Cd₀.₂₅Zn₀.₇₅O on In₀.₃₁₂₅Ga₀.₆₈₇₅N(0001)", "substrate": "In0.3125Ga0.6875N", "face": "0001", "method": "VASP. Each layer is strained to the substrate's lattice and relaxed in r²SCAN+rVV10. Its band edges are HSE06's, plus the shift that spin–orbit coupling gives the valence edge in r²SCAN. A superlattice of the two, relaxed in r²SCAN, lines them up. An alloy's conduction edge is the centre of its lowest unfolded valley.", "check_against_measurements": {"summary": "Against ten measured wurtzite junctions, all with GaN or ZnO as one side, changes in the barrier for holes were worse than predicting none. That comes from ScAlN on GaN, which missed a second-hand value (Jin et al., 2020, as quoted by Lonergan et al., 2026) by 0.79 eV. Our DFT code gives the same barrier within 0.01, and the cause is unchecked. Scandium was left out of these rules after that was seen. The other nine missed by 0.07 on average, where their measured barriers average only 0.11 and none is over 0.25, so they miss the bar too. Of four barriers for electrons, two came out at about half the measured value, and one at over twice it. Larger barriers are unchecked, and the gaps weren't scored.", "properties": {"barrier for electrons": {"bar": "missed, with only four measured junctions against the six needed, which were 0.18 eV off on barriers that average 0.33", "least_change_taken_as_resolved": "0.35 eV"}, "barrier for holes": {"bar": "missed, with an error in a change of 0.25 eV, or 0.09 without one junction with scandium, where predicting no change has 0.17 and the bar is half of that", "least_change_taken_as_resolved": "0.35 eV"}}, "failed": {"barrier for holes, counting one junction with scandium, which was then left out of the family": "an error in a change of 0.25 eV, against a bar of 0.09 and 0.17 for predicting no change"}}, "limits": "The atoms are at rest and the interfaces abrupt. Each layer is taken as coherent and uniform, whether or not it could be grown so. This method's gaps are mostly too small, by up to about 0.3 eV in cubic III–V compounds, 0.5 in cubic II–VI ones and 0.9 in ZnO, so it can close a narrow gap that is really open. On this polar face the layers' polarisation gives them fields. The barriers are the steps at the interfaces, without those. An alloy's small cell can split its top valence bands without any strain, which lifts its valence edge. The small cell also mixes the valleys, so the conduction edge can lie 0.3 eV above the cell's lowest level, and is then uncertain by about 0.1. The line-up is the mean over two cuts of the alloy's cell, of which the first is shown.", "definition": "A barrier is the step in energy that a carrier meets in passing from the first layer into the second, as the mean of the superlattice's two interfaces. For electrons it is the second layer's conduction edge less the first's, and for holes the first layer's valence edge less the second's.", "barriers_eV": {"HSE06": {"electrons": -0.479, "holes": -0.112}, "HSE06 with spin–orbit coupling": {"electrons": -0.479, "holes": -0.102}}, "alignment_as_calculated": "of type I, with both carriers in the second layer, though its smaller barrier is near enough to zero for the method's error to change the type", "fields_along_0001_in_the_superlattices_layers_MV_per_cm": [4.6, -3.8], "first_layer": {"material": "ZnO", "cell": "four atoms", "unstrained_a_by_Vegards_law_A": 3.228, "mean_strain_in_plane_percent": 2.08, "strain_along_growth_axis_percent": -2.32, "mean_tensile_stress_in_plane_GPa": 4.2, "mean_bond_lengths_A": {"Zn–O": 1.984}, "band_gap_eV": {"HSE06": 2.497, "HSE06 with spin–orbit coupling": 2.476}, "HSE06_valleys_above_conduction_edge_eV": {"Γ": [-0.0], "U": [4.85, 4.85, 4.85], "M": [5.23, 5.23, 5.23], "K": [7.26]}, "r2SCAN_splitting_of_top_two_valence_bands_eV": 0.04, "structure_before_relaxing": {"cell_A": [[3.295, 0.0, 0.0], [-1.648, 2.854, 0.0], [0.0, 0.0, 5.15]], "symbols": ["Zn", "O", "Zn", "O"], "positions_A": [[-0.0, 1.902, 1.288], [-0.0, 1.902, 3.219], [1.648, 0.951, 3.863], [1.648, 0.951, 0.644]]}, "structure_after_relaxing": {"cell_A": [[3.295, 0.0, 0.0], [-1.648, 2.854, 0.0], [0.0, 0.0, 5.093]], "symbols": ["Zn", "O", "Zn", "O"], "positions_A": [[0.0, 1.902, 1.233], [0.0, 1.902, 3.223], [1.647, 0.951, 3.78], [1.647, 0.951, 0.676]]}}, "second_layer": {"material": "Cd0.25Zn0.75O", "cell": "one special quasirandom structure of 32 atoms", "unstrained_a_by_Vegards_law_A": 3.32, "mean_strain_in_plane_percent": -0.75, "strain_along_growth_axis_percent": 0.6, "mean_tensile_stress_in_plane_GPa": -1.2, "mean_bond_lengths_A": {"Cd–O": 2.165, "Zn–O": 1.979}, "band_gap_eV": {"HSE06": 1.906, "HSE06 with spin–orbit coupling": 1.896}, "HSE06_valleys_above_conduction_edge_eV": {"Γ": [0.0], "U": [4.73, 4.76, 4.77], "M": [5.09, 5.08, 5.06], "K": [6.41]}, "r2SCAN_splitting_of_top_two_valence_bands_by_strain_and_the_cells_low_symmetry_eV": 0.036, "structure_before_relaxing": {"cell_A": [[6.59, 0.0, 0.0], [-3.295, 5.707, 0.0], [0.0, 0.0, 10.787]], "symbols": ["Cd", "O", "Zn", "O", "Zn", "O", "Zn", "O", "Zn", "O", "Cd", "O", "Zn", "O", "Zn", "O", "Zn", "O", "Zn", "O", "Cd", "O", "Zn", "O", "Zn", "O", "Zn", "O", "Cd", "O", "Zn", "O"], "positions_A": [[-0.0, 1.902, 1.348], [-0.0, 1.902, 3.371], [1.648, 0.951, 4.045], [1.648, 0.951, 0.674], [-0.0, 1.902, 6.742], [-0.0, 1.902, 8.764], [1.648, 0.951, 9.438], [1.648, 0.951, 6.068], [-1.648, 4.756, 1.348], [-1.648, 4.756, 3.371], [-0.0, 3.805, 4.045], [-0.0, 3.805, 0.674], [-1.648, 4.756, 6.742], [-1.648, 4.756, 8.764], [-0.0, 3.805, 9.438], [-0.0, 3.805, 6.068], [3.295, 1.902, 1.348], [3.295, 1.902, 3.371], [4.942, 0.951, 4.045], [4.942, 0.951, 0.674], [3.295, 1.902, 6.742], [3.295, 1.902, 8.764], [4.942, 0.951, 9.438], [4.942, 0.951, 6.068], [1.648, 4.756, 1.348], [1.648, 4.756, 3.371], [3.295, 3.805, 4.045], [3.295, 3.805, 0.674], [1.648, 4.756, 6.742], [1.648, 4.756, 8.764], [3.295, 3.805, 9.438], [3.295, 3.805, 6.068]]}, "structure_after_relaxing": {"cell_A": [[6.59, 0.0, 0.0], [-3.295, 5.707, 0.0], [0.0, 0.0, 10.802]], "symbols": ["Cd", "O", "Zn", "O", "Zn", "O", "Zn", "O", "Zn", "O", "Cd", "O", "Zn", "O", "Zn", "O", "Zn", "O", "Zn", "O", "Cd", "O", "Zn", "O", "Zn", "O", "Zn", "O", "Cd", "O", "Zn", "O"], "positions_A": [[0.017, 1.916, 1.338], [0.022, 1.816, 3.49], [1.65, 0.925, 4.06], [1.763, 0.89, 0.585], [0.004, 1.845, 6.795], [-0.02, 1.871, 8.813], [1.641, 0.932, 9.437], [1.551, 0.869, 6.05], [-1.652, 4.773, 1.286], [-1.73, 4.844, 3.241], [-0.015, 3.869, 4.154], [-0.022, 3.94, 0.579], [-1.681, 4.758, 6.799], [-1.702, 4.746, 8.788], [-0.047, 3.798, 9.409], [-0.087, 3.737, 6.33], [3.273, 1.884, 1.356], [3.276, 1.883, 3.364], [4.94, 0.946, 3.975], [4.821, 0.908, 0.657], [3.308, 1.93, 6.752], [3.289, 1.919, 8.933], [4.923, 0.956, 9.508], [5.064, 0.999, 5.931], [1.633, 4.757, 1.275], [1.73, 4.819, 3.253], [3.308, 3.819, 3.877], [3.294, 3.785, 0.739], [1.753, 4.757, 6.841], [1.657, 4.744, 9.01], [3.306, 3.798, 9.567], [3.454, 3.88, 5.835]]}}, "superlattice_before_relaxing": {"cell_A": [[6.59, 0.0, 0.0], [-3.295, 5.707, 0.0], [0.0, 0.0, 31.481]], "symbols": ["Zn", "O", "Zn", "O", "Zn", "O", "Zn", "O", "Zn", "O", "Zn", "O", "Zn", "O", "Zn", "O", "Zn", "O", "Zn", "O", "Zn", "O", "Zn", "O", "Zn", "O", "Zn", "O", "Zn", "O", "Zn", "O", "Zn", "O", "Zn", "O", "Zn", "O", "Zn", "O", "Zn", "O", "Zn", "O", "Zn", "O", "Zn", "O", "Cd", "O", "Zn", "O", "Zn", "O", "Zn", "O", "Zn", "O", "Cd", "O", "Zn", "O", "Zn", "O", "Zn", "O", "Zn", "O", "Cd", "O", "Zn", "O", "Zn", "O", "Zn", "O", "Cd", "O", "Zn", "O", "Cd", "O", "Zn", "O", "Zn", "O", "Cd", "O", "Zn", "O", "Zn", "O", "Zn", "O", "Zn", "O"], "positions_A": [[0.0, 1.902, 1.233], [0.0, 1.902, 3.223], [1.647, 0.951, 3.78], [1.647, 0.951, 0.676], [0.0, 1.902, 6.326], [0.0, 1.902, 8.316], [1.647, 0.951, 8.873], [1.647, 0.951, 5.769], [0.0, 1.902, 11.419], [0.0, 1.902, 13.409], [1.647, 0.951, 13.965], [1.647, 0.951, 10.862], [-1.647, 4.756, 1.233], [-1.647, 4.756, 3.223], [-0.0, 3.805, 3.78], [-0.0, 3.805, 0.676], [-1.647, 4.756, 6.326], [-1.647, 4.756, 8.316], [-0.0, 3.805, 8.873], [-0.0, 3.805, 5.769], [-1.647, 4.756, 11.419], [-1.647, 4.756, 13.409], [-0.0, 3.805, 13.965], [-0.0, 3.805, 10.862], [3.295, 1.902, 1.233], [3.295, 1.902, 3.223], [4.942, 0.951, 3.78], [4.942, 0.951, 0.676], [3.295, 1.902, 6.326], [3.295, 1.902, 8.316], [4.942, 0.951, 8.873], [4.942, 0.951, 5.769], [3.295, 1.902, 11.419], [3.295, 1.902, 13.409], [4.942, 0.951, 13.965], [4.942, 0.951, 10.862], [1.648, 4.756, 1.233], [1.648, 4.756, 3.223], [3.295, 3.805, 3.78], [3.295, 3.805, 0.676], [1.648, 4.756, 6.326], [1.648, 4.756, 8.316], [3.295, 3.805, 8.873], [3.295, 3.805, 5.769], [1.648, 4.756, 11.419], [1.648, 4.756, 13.409], [3.295, 3.805, 13.965], [3.295, 3.805, 10.862], [0.017, 1.916, 16.617], [0.022, 1.816, 18.768], [1.65, 0.925, 19.339], [1.763, 0.89, 15.863], [0.004, 1.845, 22.074], [-0.02, 1.871, 24.091], [1.641, 0.932, 24.716], [1.551, 0.869, 21.328], [-1.652, 4.773, 16.565], [-1.73, 4.844, 18.519], [-0.015, 3.869, 19.432], [-0.022, 3.94, 15.858], [-1.681, 4.758, 22.078], [-1.702, 4.746, 24.067], [-0.047, 3.798, 24.688], [-0.087, 3.737, 21.609], [3.273, 1.884, 16.634], [3.276, 1.883, 18.642], [4.94, 0.946, 19.254], [4.821, 0.908, 15.936], [3.308, 1.93, 22.031], [3.289, 1.919, 24.212], [4.923, 0.956, 24.787], [5.064, 0.999, 21.21], [1.633, 4.757, 16.553], [1.73, 4.819, 18.531], [3.308, 3.819, 19.155], [3.294, 3.785, 16.017], [1.753, 4.757, 22.119], [1.657, 4.744, 24.289], [3.306, 3.798, 24.845], [3.454, 3.88, 21.113], [0.017, 1.916, 27.419], [0.022, 1.816, 29.57], [1.65, 0.925, 30.141], [1.763, 0.89, 26.665], [-1.652, 4.773, 27.367], [-1.73, 4.844, 29.321], [-0.015, 3.869, 30.234], [-0.022, 3.94, 26.66], [3.273, 1.884, 27.436], [3.276, 1.883, 29.444], [4.94, 0.946, 30.056], [4.821, 0.908, 26.737], [1.633, 4.757, 27.355], [1.73, 4.819, 29.333], [3.308, 3.819, 29.957], [3.294, 3.785, 26.819]]}, "superlattice_after_relaxing": {"cell_A": [[6.59, 0.0, 0.0], [-3.295, 5.707, 0.0], [0.0, 0.0, 31.481]], "symbols": ["Zn", "O", "Zn", "O", "Zn", "O", "Zn", "O", "Zn", "O", "Zn", "O", "Zn", "O", "Zn", "O", "Zn", "O", "Zn", "O", "Zn", "O", "Zn", "O", "Zn", "O", "Zn", "O", "Zn", "O", "Zn", "O", "Zn", "O", "Zn", "O", "Zn", "O", "Zn", "O", "Zn", "O", "Zn", "O", "Zn", "O", "Zn", "O", "Cd", "O", "Zn", "O", "Zn", "O", "Zn", "O", "Zn", "O", "Cd", "O", "Zn", "O", "Zn", "O", "Zn", "O", "Zn", "O", "Cd", "O", "Zn", "O", "Zn", "O", "Zn", "O", "Cd", "O", "Zn", "O", "Cd", "O", "Zn", "O", "Zn", "O", "Cd", "O", "Zn", "O", "Zn", "O", "Zn", "O", "Zn", "O"], "positions_A": [[-0.018, 1.853, 1.205], [-0.006, 1.88, 3.19], [1.648, 0.952, 3.768], [1.649, 0.927, 0.609], [-0.001, 1.905, 6.318], [-0.0, 1.904, 8.296], [1.642, 0.952, 8.881], [1.649, 0.952, 5.747], [0.0, 1.906, 11.456], [0.007, 1.917, 13.445], [1.683, 0.956, 13.952], [1.643, 0.955, 10.861], [-1.694, 4.748, 1.236], [-1.669, 4.754, 3.209], [-0.003, 3.796, 3.737], [-0.01, 3.795, 0.82], [-1.641, 4.755, 6.323], [-1.643, 4.758, 8.301], [0.0, 3.803, 8.882], [-0.001, 3.803, 5.728], [-1.652, 4.754, 11.425], [-1.654, 4.755, 13.401], [0.011, 3.842, 13.979], [0.003, 3.805, 10.862], [3.288, 1.902, 1.182], [3.292, 1.904, 3.166], [4.933, 0.951, 3.772], [4.916, 0.922, 0.59], [3.293, 1.897, 6.338], [3.294, 1.899, 8.313], [4.947, 0.951, 8.879], [4.938, 0.952, 5.749], [3.299, 1.913, 11.408], [3.308, 1.93, 13.38], [4.927, 0.957, 13.979], [4.951, 0.954, 10.858], [1.673, 4.748, 1.235], [1.662, 4.754, 3.209], [3.292, 3.792, 3.8], [3.285, 3.796, 0.542], [1.639, 4.755, 6.322], [1.643, 4.757, 8.3], [3.294, 3.809, 8.865], [3.294, 3.8, 5.77], [1.655, 4.757, 11.43], [1.672, 4.762, 13.405], [3.302, 3.806, 14.024], [3.296, 3.812, 10.837], [0.021, 1.914, 16.611], [0.027, 1.822, 18.778], [1.654, 0.933, 19.334], [1.79, 0.909, 15.911], [0.017, 1.852, 22.074], [-0.016, 1.872, 24.109], [1.64, 0.925, 24.722], [1.555, 0.868, 21.339], [-1.649, 4.785, 16.571], [-1.73, 4.85, 18.539], [-0.011, 3.874, 19.423], [0.011, 3.964, 15.945], [-1.664, 4.759, 22.081], [-1.698, 4.742, 24.083], [-0.046, 3.794, 24.698], [-0.075, 3.74, 21.614], [3.296, 1.906, 16.65], [3.289, 1.893, 18.671], [4.95, 0.957, 19.27], [4.824, 0.911, 15.941], [3.309, 1.925, 22.033], [3.284, 1.913, 24.226], [4.925, 0.957, 24.778], [5.073, 1.004, 21.235], [1.665, 4.78, 16.592], [1.749, 4.829, 18.573], [3.321, 3.823, 19.177], [3.301, 3.799, 16.02], [1.759, 4.757, 22.121], [1.651, 4.742, 24.303], [3.304, 3.794, 24.833], [3.466, 3.879, 21.143], [0.003, 1.896, 27.43], [-0.018, 1.786, 29.602], [1.655, 0.937, 30.104], [1.753, 0.88, 26.685], [-1.672, 4.76, 27.369], [-1.782, 4.837, 29.342], [-0.013, 3.874, 30.121], [-0.033, 3.927, 26.691], [3.27, 1.886, 27.417], [3.27, 1.897, 29.433], [4.893, 0.928, 30.075], [4.812, 0.904, 26.735], [1.635, 4.755, 27.327], [1.748, 4.827, 29.315], [3.276, 3.809, 30.014], [3.287, 3.779, 26.812]]}, "run_times": ["r²SCAN+rVV10 relaxation of a strained layer in VASP, 2 runs (4 to 32 atoms): 242 to 2,634 s each on 16 vCPUs (AMD EPYC).", "r²SCAN and HSE06 levels of a strained layer in VASP, 2 runs (4 to 32 atoms): 347 to 2,905 s each on 16 vCPUs (AMD EPYC, Intel Xeon).", "r²SCAN levels of a strained layer, without and with spin–orbit coupling, in VASP, 2 runs (4 to 32 atoms): 50 to 809 s each on 16 vCPUs (AMD EPYC, Intel Xeon).", "r²SCAN relaxation of the superlattice in VASP, 2 runs (96 atoms): 3,698 to 4,788 s each on 60 vCPUs (Intel Xeon)."]}